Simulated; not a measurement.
{"formula": "NbMnNi", "space_group": "Imma", "property": "plasma frequency and Fermi velocity", "method": {"name": "r²SCAN", "program": "The DFT code and BoltzTraP2 26.3.1", "known_error": "In our tests on 28 metals, its plasma frequencies missed the measured ones by 13% in the median and were mostly too high, most of all in the magnets Fe and FeSn, at 1.7 and 2.6 times the measured."}, "notes": ["BoltzTraP2 interpolated the bands from 2000 irreducible k-points. The sums over the Fermi surface are at 300 K, without spin–orbit coupling. The plasma frequency is Drude's, unscreened. All electrons are taken to have one mean free path λ, which isn't calculated. Correlations that make electrons heavier are left out.", "These are the figures of the magnetic order that is given, and can change much with that order.", "The remaining notes are on the crystal's structure and ground state.", "r²SCAN can give a metal moments that are too large, or that the real one lacks, and can choose the wrong order."], "caution": "The crystal's structure or ground state is in some doubt; see the notes after the results.", "values": {"plasma_frequency_eV": 2.29, "rms_fermi_velocity_1e5_m_per_s": 1.5, "resistivity_times_mean_free_path_1e-16_ohm_m2": 15.8, "lowest_plasma_frequency_eV": 2.1, "highest_plasma_frequency_eV": 2.48, "resistivity_times_mean_free_path_along_best_axis_1e-16_ohm_m2": 13.4, "resistivity_times_mean_free_path_along_worst_axis_1e-16_ohm_m2": 17.7}, "structure": {"cell": {"a": 4.891, "b": 4.922, "c": 6.816}, "sites": [["Nb", "4e", 0, 0.25, 0.6258], ["Mn", "4c", 0.25, 0.25, 0.25], ["Ni", "4a", 0, 0, 0]], "relaxed_in": "r²SCAN", "starting_structure": "a calculated one from the Alexandria database"}, "ground_state": {"method": "r²SCAN", "program": "dft", "energy_above_hull_meV_per_atom": 52, "magnetic_order": "antiferromagnetic"}, "notes_on_the_results": {"notes": ["The plasma frequency is 2.48 eV along c, 2.27 along b and 2.10 along a, with a root mean square of 2.29. On their own k-mesh, these sums have 1.22 states per eV and atom at the Fermi level.", "The resistivity times λ is 13.4 × 10⁻¹⁶ Ω m² along c, 17.1 along b and 17.7 along a, with a harmonic mean of 15.8.", "The remaining notes are on the crystal's structure and ground state.", "In its magnetic order, a distortion shifts atoms by up to 0.04 Å, which is averaged out in the structure that is given."]}, "run_times": {"this_property": ["r²SCAN single point with band energies, 25 runs (24 atoms, 250 k-points, spin-polarised): from 96 s (bands at 48 k-points) to 5.0 min (bands at 160 k-points) on 16 vCPUs (Intel Xeon), summing to 75 min.", "BoltzTraP2, band interpolation and Boltzmann transport, 5 runs (24 atoms, 36 bands): from 4 s (120 irreducible k-points) to 22 s (2,000 irreducible k-points) on 4 vCPUs (AMD EPYC), summing to 47 s.", "Together these used 20 vCPU-hours."]}}